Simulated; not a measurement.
{"material": "Ir₂Si on diamond(111)", "family": "contacts to diamond", "design": {"semiconductor": "diamond", "face": "(111)", "contact": "Ir2Si", "termination": null}, "name": "Ir₂Si on diamond(111)", "semiconductor": "diamond", "semiconductor_face": "(111)", "contact": "Ir2Si", "contact_structure": "Co₂Si type", "contact_space_group": "Pnma", "spin": "none, so any magnetic order is left out", "terminating_element": null, "segregated_element": null, "method": "Periodic cells of alternating semiconductor and contact, each with two interfaces and its own orientation of the contact, which takes the strain. The learned potential PET-MAD chose each cell's endings and arrangement. Our DFT code then relaxed all but the semiconductor's middle in r²SCAN (PAW, 480 eV). A barrier joins r²SCAN's Fermi level to the bulk's HSE06 band edges through the electrostatic potential in that middle, with spin–orbit coupling in the valence edge. It and the interface energy are means of the cell's two interfaces. The interface energy is against the bulk semiconductor and the strained contact, whose strain energy is the learned potential's, at the chemical potentials given, which are in the middle of any range that is left free, and against the pure element for any added atoms. That with no reservoir has each cell at the potentials that favour it least, of those that the two crystals allow. A relaxation has settled once its forces are under 0.12 eV/Å and the next step promises under 0.03 eV, or once they are under 0.35 eV/Å and two steps have gained under 0.03 eV.", "check_against_measurements": {"summary": "This method failed its comparison with measurements on such contacts. Against published hole barriers of 38 contacts on bare or terminated diamond, it was 0.62 eV off (root mean square), and 0.31 eV too high on average. The difference between two contacts or terminations was 0.66 eV off, which ties with the 0.67 eV of predicting none. Compounds and interface energies are unchecked. That comparison came before terminated faces were made to keep their order, and a rerun of most of those cases was no better. The calculated gap is 5.30 eV, against a measured 5.47 (as quoted by Baumann and Nemanich, Journal of Applied Physics 83, 2072, 1998). So these values are this method's, and aren't known to be a real contact's.", "properties": {}}, "notes": ["every interface is clean and at 0 K; the search lets the outer 3 to 4 Å of each crystal mix, which for a reactive metal can take up most or all of the contact, as that may be only 11 Å thick", "the search is short and can miss the lowest arrangement, and the barriers have no image lowering or band bending", "the k-mesh is shifted to leave out the zone's centre, so states at a band's very edge aren't sampled; a negative barrier means that the Fermi level lies in the band, and its size is rough", "VASP supplied the band edges' small steps from the k-mesh to the true extrema, and the spin–orbit shift"], "caution": "Some of these results are doubtful; see the notes after them.", "electron_barrier_eV": 4.69, "hole_barrier_eV": 0.61, "hse06_band_gap_eV": 5.3, "interface_energy_J_per_m2": 3.26, "interface_energy_with_no_reservoir_J_per_m2": 3.66, "values_are": "means over the cells", "cells_without_a_result": 0, "barrier_standard_error_eV": 0.1, "barrier_standard_error_is": "from the 0.14 eV by which such a contact's cells usually scatter", "chemical_potentials_against_the_elements_eV": {"C": 0.0, "Ir": -0.37, "Si": -0.74}, "cells": [{"contact_face": "(011)", "contact_strains_percent": [0.9, -4.7], "area_angstrom2": 43.9, "formula": "C144Ir30Si18", "electron_barrier_eV": 4.7, "hole_barrier_eV": 0.6, "interface_energy_J_per_m2": 3.12, "k_mesh": [6, 4, 1], "largest_force_eV_per_angstrom": 0.247, "relaxation_settled": true, "thickest_mixed_layer_angstrom": 0.0, "contact_atoms": 48, "contact_atoms_over_3.6_angstrom_from_the_semiconductors": 32, "structure_from_the_learned_potential": {"lattice_angstrom": [[5.035, 0.0, 0.0], [0.0, 8.722, 0.0], [1.236, -1.702, 33.553]], "species": ["Si", "Si", "Ir", "Ir", "Ir", "Ir", "Ir", "Ir", "Ir", "Si", "Si", "Si", "C", "C", "C", "C", "C", "C", "C", "C", "C", "C", "C", "C", "C", "C", "C", "C", "C", "C", "C", "C", "C", "C", "C", "C", "C", "C", "C", "C", "C", "C", "C", "C", "C", "C", "C", "C", "C", "C", "C", "C", "C", "C", "C", "C", "C", "C", "C", "C", "C", "C", "C", "C", "C", "C", "C", "C", "C", "C", "C", "C", "C", "C", "C", "C", "C", "C", "C", "C", "C", "C", "C", "C", "C", "C", "C", "C", "C", "C", "C", "C", "C", "C", "C", "C", "C", "C", "C", "C", "C", "C", "C", "C", "C", "C", "C", "C", "C", "C", "C", "C", "C", "C", "C", "C", "C", "C", "C", "C", "C", "C", "C", "C", "C", "C", "C", "C", "C", "C", "C", "C", "C", "C", "C", "C", "C", "C", "C", "C", "C", "C", "C", "C", "C", "C", "C", "C", "C", "C", "C", "C", "C", "C", "C", "C", "Si", "Si", "Si", "Ir", "Ir", "Ir", "Ir", "Ir", "Ir", "Ir", "Si", "Si", "Si", "Si", "Ir", "Ir", "Ir", "Ir", "Ir", "Ir", "Ir", "Ir", "Si", "Si", "Si", "Si", "Ir", "Ir", "Ir", "Ir", "Ir", "Ir", "Ir", "Ir", "Si", "Si"], "cartesian_positions_angstrom": [[2.622, 6.16, -12.774], [2.258, 1.784, -12.681], [0.271, 6.581, -12.685], [4.644, 2.218, -12.582], [3.775, 5.41, -10.809], [1.184, 0.732, -10.731], [2.679, 3.026, -10.671], [1.252, 5.15, -10.62], [3.727, 0.531, -10.633], [0.107, 3.049, -10.356], [0.03, 7.346, -10.282], [2.496, 7.342, -10.253], [1.251, 0.732, -8.516], [2.525, 2.911, -8.519], [3.772, 5.126, -8.493], [3.772, 0.708, -8.513], [1.25, 5.099, -8.485], [0.002, 2.92, -8.474], [0.011, 7.274, -8.412], [2.508, 7.267, -8.4], [2.516, 1.451, -8.038], [3.773, 3.657, -8.014], [5.031, 1.456, -8.017], [1.267, 3.642, -7.99], [5.031, 5.825, -7.967], [2.509, 5.815, -7.967], [1.259, 8.012, -7.934], [3.776, 7.999, -7.927], [2.512, 1.454, -6.444], [5.033, 1.453, -6.439], [3.771, 3.636, -6.434], [1.259, 3.64, -6.425], [2.509, 5.813, -6.411], [5.037, 5.814, -6.405], [1.261, 8.017, -6.399], [3.772, 8.004, -6.394], [3.772, 2.18, -5.935], [1.259, 2.184, -5.925], [-0.01, 4.362, -5.914], [2.52, 4.363, -5.913], [1.257, 6.557, -5.907], [3.77, 6.543, -5.904], [2.517, 0.009, -5.892], [5.032, 8.729, -5.899], [3.779, 2.182, -4.38], [1.257, 2.182, -4.372], [-0.004, 4.364, -4.367], [3.778, 6.538, -4.367], [2.514, 4.358, -4.37], [1.255, 6.545, -4.373], [2.517, 0.011, -4.352], [5.038, 0.011, -4.362], [3.769, 5.091, -3.852], [1.258, 5.095, -3.854], [-0.002, 7.272, -3.858], [3.779, 0.732, -3.852], [2.517, 7.265, -3.858], [1.258, 0.734, -3.849], [-0.0, 2.91, -3.859], [2.52, 2.906, -3.86], [3.777, 5.088, -2.313], [1.259, 5.088, -2.313], [0.0, 7.268, -2.313], [3.777, 0.727, -2.313], [2.518, 7.268, -2.313], [1.259, 0.727, -2.313], [0.0, 2.907, -2.313], [2.518, 2.907, -2.313], [0.0, 5.814, -1.799], [2.518, 5.814, -1.799], [1.259, 7.995, -1.799], [0.0, 1.454, -1.799], [3.777, 7.995, -1.799], [2.518, 1.454, -1.799], [1.259, 3.634, -1.799], [3.777, 3.634, -1.799], [0.0, 5.814, -0.257], [2.518, 5.814, -0.257], [1.259, 7.995, -0.257], [0.0, 1.454, -0.257], [3.777, 7.995, -0.257], [2.518, 1.454, -0.257], [1.259, 3.634, -0.257], [3.777, 3.634, -0.257], [1.259, 6.541, 0.257], [3.777, 6.541, 0.257], [2.518, 8.722, 0.257], [1.259, 2.18, 0.257], [0.0, 0.0, 0.257], [3.777, 2.18, 0.257], [2.518, 4.361, 0.257], [0.0, 4.361, 0.257], [1.259, 6.541, 1.799], [3.777, 6.541, 1.799], [2.518, 8.722, 1.799], [1.259, 2.18, 1.799], [0.0, 0.0, 1.799], [3.777, 2.18, 1.799], [2.518, 4.361, 1.799], [0.0, 4.361, 1.799], [2.518, 7.268, 2.313], [0.0, 7.268, 2.313], [3.777, 0.727, 2.313], [2.518, 2.907, 2.313], [1.259, 0.727, 2.313], [0.0, 2.907, 2.313], [3.777, 5.088, 2.313], [1.259, 5.088, 2.313], [2.511, 7.268, 3.855], [-0.012, 7.271, 3.859], [3.778, 0.722, 3.857], [2.523, 2.905, 3.857], [1.258, 0.727, 3.856], [0.001, 2.908, 3.853], [3.779, 5.086, 3.855], [1.251, 5.083, 3.852], [5.032, 1.452, 4.366], [2.519, 1.449, 4.369], [3.781, 3.636, 4.375], [1.253, 7.991, 4.375], [1.262, 3.632, 4.362], [3.766, 7.994, 4.377], [0.002, 5.817, 4.374], [2.513, 5.813, 4.365], [-0.003, 1.459, 5.902], [3.784, 3.634, 5.912], [2.516, 1.458, 5.914], [1.255, 3.633, 5.9], [3.773, 8.006, 5.919], [1.259, 7.995, 5.924], [2.516, 5.812, 5.912], [0.001, 5.818, 5.924], [3.778, 2.183, 6.413], [2.517, 4.358, 6.413], [1.245, 2.181, 6.42], [0.003, 8.731, 6.414], [3.773, 6.553, 6.42], [2.511, 8.725, 6.43], [0.007, 4.36, 6.426], [1.264, 6.538, 6.44], [2.507, 4.366, 7.958], [3.761, 2.18, 7.957], [0.012, 0.006, 7.969], [1.229, 2.186, 7.986], [3.786, 6.551, 7.983], [0.002, 4.363, 7.991], [2.52, 8.715, 8.0], [1.272, 6.535, 8.03], [2.496, 2.905, 8.421], [3.781, 5.093, 8.439], [3.782, 0.73, 8.439], [0.016, 7.277, 8.49], [1.266, 0.742, 8.492], [4.994, 2.915, 8.496], [1.263, 5.077, 8.52], [2.533, 7.257, 8.521], [2.375, 2.887, 10.284], [3.908, 0.646, 10.324], [3.73, 5.055, 10.322], [0.088, 7.34, 10.558], [1.295, 4.906, 10.69], [1.45, 0.766, 10.7], [4.707, 2.901, 10.762], [2.628, 7.22, 10.751], [3.254, 1.523, 12.609], [4.134, 5.865, 12.608], [1.457, 6.286, 12.678], [0.827, 1.9, 12.701], [3.959, 8.139, 13.636], [3.456, 3.755, 13.651], [1.51, 8.414, 13.737], [0.871, 4.036, 13.718], [2.546, 5.969, 14.811], [4.846, 1.614, 14.836], [2.326, 2.202, 15.204], [0.029, 6.569, 15.191], [4.138, 4.101, 16.069], [3.253, 8.477, 16.082], [1.464, 4.32, 16.155], [0.897, 8.675, 16.162], [3.99, 6.438, 17.349], [3.408, 2.052, 17.363], [1.635, 6.611, 17.426], [0.734, 2.253, 17.459], [2.541, 4.16, 18.328], [4.882, 8.522, 18.336], [2.369, 0.406, 18.726], [0.008, 4.775, 18.649], [4.081, 2.317, 19.783], [3.376, 6.692, 19.78], [1.485, 2.603, 19.891], [0.93, 6.999, 19.873]]}, "structure_relaxed_in_r2scan": {"lattice_angstrom": [[5.035, 0.0, 0.0], [0.0, 8.722, 0.0], [1.202, -1.889, 33.586]], "species": ["Si", "Si", "Ir", "Ir", "Ir", "Ir", "Ir", "Ir", "Ir", "Si", "Si", "Si", "C", "C", "C", "C", "C", "C", "C", "C", "C", "C", "C", "C", "C", "C", "C", "C", "C", "C", "C", "C", "C", "C", "C", "C", "C", "C", "C", "C", "C", "C", "C", "C", "C", "C", "C", "C", "C", "C", "C", "C", "C", "C", "C", "C", "C", "C", "C", "C", "C", "C", "C", "C", "C", "C", "C", "C", "C", "C", "C", "C", "C", "C", "C", "C", "C", "C", "C", "C", "C", "C", "C", "C", "C", "C", "C", "C", "C", "C", "C", "C", "C", "C", "C", "C", "C", "C", "C", "C", "C", "C", "C", "C", "C", "C", "C", "C", "C", "C", "C", "C", "C", "C", "C", "C", "C", "C", "C", "C", "C", "C", "C", "C", "C", "C", "C", "C", "C", "C", "C", "C", "C", "C", "C", "C", "C", "C", "C", "C", "C", "C", "C", "C", "C", "C", "C", "C", "C", "C", "C", "C", "C", "C", "C", "C", "Si", "Si", "Si", "Ir", "Ir", "Ir", "Ir", "Ir", "Ir", "Ir", "Si", "Si", "Si", "Si", "Ir", "Ir", "Ir", "Ir", "Ir", "Ir", "Ir", "Ir", "Si", "Si", "Si", "Si", "Ir", "Ir", "Ir", "Ir", "Ir", "Ir", "Ir", "Ir", "Si", "Si"], "cartesian_positions_angstrom": [[2.775, 6.371, -12.828], [2.232, 1.933, -12.72], [0.451, 6.622, -12.684], [4.626, 2.232, -12.611], [3.754, 5.394, -10.907], [1.208, 0.666, -10.887], [2.707, 3.042, -10.663], [1.245, 5.105, -10.6], [3.739, 0.579, -10.547], [0.143, 2.973, -10.354], [0.003, 7.329, -10.307], [2.513, 7.339, -10.281], [1.255, 0.721, -8.496], [2.528, 2.907, -8.516], [3.77, 5.109, -8.478], [3.776, 0.7, -8.483], [1.248, 5.086, -8.489], [0.014, 2.901, -8.466], [0.007, 7.263, -8.417], [2.509, 7.263, -8.407], [2.516, 1.452, -8.031], [3.784, 3.64, -8.018], [5.036, 1.442, -8.004], [1.268, 3.628, -7.991], [5.03, 5.809, -7.981], [2.512, 5.81, -7.983], [1.257, 8.001, -7.954], [3.777, 7.988, -7.935], [2.515, 1.452, -6.44], [5.037, 1.451, -6.431], [3.778, 3.636, -6.437], [1.265, 3.632, -6.429], [2.516, 5.804, -6.418], [5.033, 5.811, -6.416], [1.258, 8.01, -6.406], [3.777, 7.997, -6.401], [3.774, 2.18, -5.93], [1.261, 2.179, -5.923], [0.001, 4.359, -5.918], [2.522, 4.355, -5.914], [1.259, 6.543, -5.912], [3.773, 6.538, -5.905], [2.52, 0.005, -5.903], [5.034, 8.728, -5.901], [3.779, 2.178, -4.373], [1.257, 2.183, -4.374], [0.003, 4.362, -4.37], [3.779, 6.534, -4.364], [2.518, 4.354, -4.37], [1.256, 6.542, -4.366], [2.516, -0.001, -4.363], [5.037, 0.005, -4.364], [3.774, 5.081, -3.854], [1.263, 5.087, -3.856], [-0.002, 7.271, -3.853], [3.775, 0.725, -3.853], [2.52, 7.263, -3.854], [1.26, 0.732, -3.853], [-0.001, 2.91, -3.86], [2.519, 2.902, -3.859], [3.777, 5.088, -2.313], [1.259, 5.088, -2.313], [0.0, 7.268, -2.313], [3.777, 0.727, -2.313], [2.518, 7.268, -2.313], [1.259, 0.727, -2.313], [0.0, 2.907, -2.313], [2.518, 2.907, -2.313], [0.0, 5.814, -1.799], [2.518, 5.814, -1.799], [1.259, 7.995, -1.799], [0.0, 1.454, -1.799], [3.777, 7.995, -1.799], [2.518, 1.454, -1.799], [1.259, 3.634, -1.799], [3.777, 3.634, -1.799], [0.0, 5.814, -0.257], [2.518, 5.814, -0.257], [1.259, 7.995, -0.257], [0.0, 1.454, -0.257], [3.777, 7.995, -0.257], [2.518, 1.454, -0.257], [1.259, 3.634, -0.257], [3.777, 3.634, -0.257], [1.259, 6.541, 0.257], [3.777, 6.541, 0.257], [2.518, 8.722, 0.257], [1.259, 2.18, 0.257], [0.0, 0.0, 0.257], [3.777, 2.18, 0.257], [2.518, 4.361, 0.257], [0.0, 4.361, 0.257], [1.259, 6.541, 1.799], [3.777, 6.541, 1.799], [2.518, 8.722, 1.799], [1.259, 2.18, 1.799], [0.0, 0.0, 1.799], [3.777, 2.18, 1.799], [2.518, 4.361, 1.799], [0.0, 4.361, 1.799], [2.518, 7.268, 2.313], [0.0, 7.268, 2.313], [3.777, 0.727, 2.313], [2.518, 2.907, 2.313], [1.259, 0.727, 2.313], [0.0, 2.907, 2.313], [3.777, 5.088, 2.313], [1.259, 5.088, 2.313], [2.521, 7.267, 3.855], [-0.001, 7.269, 3.857], [3.778, 0.73, 3.854], [2.522, 2.906, 3.855], [1.258, 0.718, 3.853], [-0.003, 2.906, 3.852], [3.778, 5.093, 3.857], [1.26, 5.082, 3.857], [5.039, 1.452, 4.365], [2.513, 1.451, 4.367], [3.777, 3.64, 4.366], [1.262, 7.987, 4.371], [1.259, 3.627, 4.366], [3.777, 8.0, 4.37], [0.005, 5.816, 4.37], [2.516, 5.816, 4.371], [-0.002, 1.452, 5.904], [3.778, 3.635, 5.907], [2.516, 1.453, 5.916], [1.257, 3.63, 5.908], [3.776, 7.998, 5.916], [1.263, 7.989, 5.916], [2.52, 5.815, 5.915], [-0.0, 5.813, 5.921], [3.779, 2.183, 6.413], [2.513, 4.362, 6.412], [1.247, 2.176, 6.42], [0.009, 8.722, 6.418], [3.777, 6.55, 6.425], [2.514, 8.718, 6.43], [0.004, 4.357, 6.424], [1.262, 6.536, 6.431], [2.518, 4.359, 7.954], [3.773, 2.176, 7.959], [0.012, 0.005, 7.971], [1.246, 2.179, 7.99], [3.779, 6.544, 7.989], [0.001, 4.353, 7.99], [2.527, 8.716, 8.003], [1.274, 6.531, 8.019], [2.511, 2.903, 8.425], [3.78, 5.083, 8.441], [3.788, 0.728, 8.441], [0.008, 7.272, 8.47], [1.272, 0.735, 8.492], [5.011, 2.9, 8.484], [1.271, 5.076, 8.492], [2.528, 7.26, 8.505], [2.402, 2.892, 10.298], [3.936, 0.669, 10.324], [3.735, 5.068, 10.329], [0.113, 7.355, 10.514], [1.265, 4.914, 10.651], [1.474, 0.736, 10.698], [4.756, 2.899, 10.79], [2.634, 7.227, 10.835], [3.255, 1.542, 12.623], [4.248, 5.883, 12.611], [1.599, 6.106, 12.698], [0.822, 1.816, 12.707], [4.002, 8.132, 13.662], [3.485, 3.774, 13.663], [1.535, 8.311, 13.639], [0.909, 3.965, 13.698], [2.626, 5.892, 14.806], [4.887, 1.528, 14.822], [2.354, 2.159, 15.223], [0.118, 6.514, 15.208], [4.219, 4.054, 16.058], [3.28, 8.419, 16.036], [1.512, 4.279, 16.194], [0.96, 8.634, 16.189], [4.033, 6.346, 17.32], [3.469, 1.958, 17.35], [1.708, 6.544, 17.467], [0.756, 2.181, 17.488], [2.623, 4.068, 18.329], [4.881, 8.449, 18.319], [2.375, 0.363, 18.752], [0.088, 4.724, 18.69], [4.101, 2.258, 19.869], [3.403, 6.641, 19.787], [1.494, 2.476, 19.885], [0.953, 6.856, 19.854]]}}, {"contact_face": "(011)", "contact_strains_percent": [0.9, -4.7], "area_angstrom2": 43.9, "formula": "C144Ir32Si19", "electron_barrier_eV": 4.67, "hole_barrier_eV": 0.62, "interface_energy_J_per_m2": 3.39, "rough_electron_barriers_at_the_semiconductors_upper_and_lower_faces_from_the_field_in_its_middle_eV": [4.52, 4.83], "k_mesh": [6, 4, 1], "largest_force_eV_per_angstrom": 0.276, "relaxation_settled": true, "thickest_mixed_layer_angstrom": 0.0, "contact_atoms": 51, "contact_atoms_over_3.6_angstrom_from_the_semiconductors": 35, "structure_from_the_learned_potential": {"lattice_angstrom": [[5.035, 0.0, 0.0], [0.0, 8.722, 0.0], [-1.158, 0.476, 34.645]], "species": ["Ir", "Ir", "Ir", "Ir", "Ir", "Ir", "Si", "Si", "Si", "Si", "Si", "C", "C", "C", "C", "C", "C", "C", "C", "C", "C", "C", "C", "C", "C", "C", "C", "C", "C", "C", "C", "C", "C", "C", "C", "C", "C", "C", "C", "C", "C", "C", "C", "C", "C", "C", "C", "C", "C", "C", "C", "C", "C", "C", "C", "C", "C", "C", "C", "C", "C", "C", "C", "C", "C", "C", "C", "C", "C", "C", "C", "C", "C", "C", "C", "C", "C", "C", "C", "C", "C", "C", "C", "C", "C", "C", "C", "C", "C", "C", "C", "C", "C", "C", "C", "C", "C", "C", "C", "C", "C", "C", "C", "C", "C", "C", "C", "C", "C", "C", "C", "C", "C", "C", "C", "C", "C", "C", "C", "C", "C", "C", "C", "C", "C", "C", "C", "C", "C", "C", "C", "C", "C", "C", "C", "C", "C", "C", "C", "C", "C", "C", "C", "C", "C", "C", "C", "C", "C", "C", "C", "C", "C", "C", "C", "Si", "Si", "Ir", "Ir", "Ir", "Ir", "Ir", "Ir", "Ir", "Ir", "Si", "Si", "Si", "Si", "Ir", "Ir", "Ir", "Ir", "Ir", "Ir", "Ir", "Ir", "Si", "Si", "Si", "Si", "Ir", "Ir", "Ir", "Ir", "Ir", "Ir", "Ir", "Ir", "Si", "Si", "Si", "Si", "Ir", "Ir"], "cartesian_positions_angstrom": [[3.658, 7.389, -12.714], [3.267, 2.586, -12.596], [1.155, 6.443, -12.077], [3.617, 5.181, -10.824], [3.639, 0.627, -10.71], [0.182, 2.859, -10.674], [1.167, 4.896, -10.376], [4.925, 7.378, -10.369], [2.644, 2.94, -10.352], [1.224, 0.819, -10.364], [2.532, 7.311, -10.364], [0.031, 2.902, -8.511], [3.765, 5.094, -8.52], [3.762, 0.722, -8.499], [1.251, 5.1, -8.479], [-0.006, 7.265, -8.46], [2.55, 2.91, -8.452], [2.492, 7.265, -8.451], [1.251, 0.722, -8.451], [3.801, 3.643, -8.011], [-0.005, 1.448, -8.0], [2.511, 5.812, -7.987], [5.02, 5.809, -7.992], [1.273, 3.637, -7.972], [3.766, 7.999, -7.968], [2.519, 1.45, -7.97], [1.248, 8.001, -7.946], [3.792, 3.64, -6.435], [2.522, 5.81, -6.424], [1.265, 3.627, -6.42], [5.029, 1.451, -6.433], [5.029, 5.807, -6.428], [1.256, 7.989, -6.409], [3.774, 7.995, -6.413], [2.523, 1.452, -6.417], [2.525, 4.357, -5.915], [0.005, 4.357, -5.916], [1.256, 2.173, -5.916], [3.778, 6.536, -5.908], [2.516, 8.721, -5.903], [5.036, 8.721, -5.907], [3.783, 2.184, -5.913], [1.255, 6.534, -5.912], [2.52, 0.002, -4.365], [0.002, 4.362, -4.374], [1.262, 2.173, -4.372], [3.78, 2.181, -4.367], [2.526, 4.359, -4.369], [5.036, 0.0, -4.367], [3.775, 6.538, -4.369], [1.26, 6.534, -4.371], [3.783, 5.087, -3.852], [1.259, 5.082, -3.856], [0.001, 7.265, -3.855], [3.78, 0.726, -3.852], [2.518, 7.266, -3.856], [1.26, 0.723, -3.85], [0.006, 2.908, -3.861], [2.52, 2.904, -3.857], [3.777, 5.088, -2.313], [1.259, 5.088, -2.313], [0.0, 7.268, -2.313], [3.777, 0.727, -2.313], [2.518, 7.268, -2.313], [1.259, 0.727, -2.313], [0.0, 2.907, -2.313], [2.518, 2.907, -2.313], [0.0, 5.814, -1.799], [2.518, 5.814, -1.799], [1.259, 7.995, -1.799], [0.0, 1.454, -1.799], [3.777, 7.995, -1.799], [2.518, 1.454, -1.799], [1.259, 3.634, -1.799], [3.777, 3.634, -1.799], [0.0, 5.814, -0.257], [2.518, 5.814, -0.257], [1.259, 7.995, -0.257], [0.0, 1.454, -0.257], [3.777, 7.995, -0.257], [2.518, 1.454, -0.257], [1.259, 3.634, -0.257], [3.777, 3.634, -0.257], [1.259, 6.541, 0.257], [3.777, 6.541, 0.257], [2.518, 8.722, 0.257], [1.259, 2.18, 0.257], [0.0, 0.0, 0.257], [3.777, 2.18, 0.257], [2.518, 4.361, 0.257], [0.0, 4.361, 0.257], [1.259, 6.541, 1.799], [3.777, 6.541, 1.799], [2.518, 8.722, 1.799], [1.259, 2.18, 1.799], [0.0, 0.0, 1.799], [3.777, 2.18, 1.799], [2.518, 4.361, 1.799], [0.0, 4.361, 1.799], [2.518, 7.268, 2.313], [0.0, 7.268, 2.313], [3.777, 0.727, 2.313], [2.518, 2.907, 2.313], [1.259, 0.727, 2.313], [0.0, 2.907, 2.313], [3.777, 5.088, 2.313], [1.259, 5.088, 2.313], [2.518, 7.268, 3.853], [0.0, 7.268, 3.854], [3.78, 0.726, 3.858], [2.515, 2.908, 3.852], [1.264, 0.73, 3.855], [0.001, 2.907, 3.856], [3.772, 5.087, 3.855], [1.255, 5.088, 3.856], [3.778, 7.995, 4.368], [1.258, 7.996, 4.369], [2.522, 1.457, 4.373], [3.774, 3.634, 4.371], [5.031, 5.814, 4.367], [1.259, 3.634, 4.367], [2.513, 5.816, 4.37], [0.004, 1.454, 4.372], [3.778, 7.991, 5.91], [1.255, 7.993, 5.91], [1.258, 3.636, 5.911], [2.519, 1.455, 5.913], [3.771, 3.634, 5.913], [5.035, 5.81, 5.909], [5.041, 1.457, 5.917], [2.515, 5.815, 5.919], [2.515, 8.717, 6.416], [3.781, 6.544, 6.422], [1.25, 6.54, 6.425], [0.002, 0.0, 6.42], [3.776, 2.185, 6.422], [-0.001, 4.356, 6.42], [1.267, 2.183, 6.425], [2.511, 4.36, 6.425], [2.519, 8.717, 7.973], [3.782, 2.183, 7.978], [3.777, 6.543, 7.977], [-0.0, 4.358, 7.976], [0.006, 8.722, 7.985], [2.512, 4.36, 7.989], [1.242, 6.54, 8.0], [1.276, 2.177, 8.0], [3.779, 0.725, 8.437], [3.774, 5.085, 8.434], [0.012, 2.901, 8.473], [2.51, 7.259, 8.47], [1.268, 0.719, 8.492], [1.25, 5.082, 8.492], [5.025, 7.281, 8.504], [2.529, 2.916, 8.502], [3.74, 5.158, 10.311], [3.812, 0.801, 10.313], [0.059, 2.832, 10.535], [2.462, 7.195, 10.53], [1.395, 0.796, 10.646], [1.118, 5.159, 10.648], [4.914, 7.369, 10.751], [2.638, 3.009, 10.748], [4.175, 4.332, 12.613], [3.374, 8.701, 12.605], [1.015, 8.264, 12.704], [1.507, 3.901, 12.706], [3.521, 6.433, 13.671], [4.036, 2.062, 13.687], [0.923, 6.144, 13.771], [1.601, 1.788, 13.789], [2.612, 4.231, 14.832], [4.943, -0.135, 14.817], [0.095, 3.628, 15.196], [2.424, 7.984, 15.199], [4.207, 6.081, 16.114], [3.35, 1.701, 16.105], [1.542, 5.877, 16.189], [0.969, 1.506, 16.213], [3.47, 8.168, 17.384], [4.058, 3.771, 17.34], [0.802, 7.971, 17.422], [1.69, 3.568, 17.428], [2.6, 6.049, 18.364], [4.917, 1.679, 18.4], [0.098, 5.423, 18.698], [2.423, 1.084, 18.798], [4.193, 7.82, 19.733], [3.415, 3.531, 19.726], [1.508, 7.75, 19.79], [0.895, 3.325, 19.899], [3.392, 1.255, 21.177], [4.036, 5.595, 20.867], [0.696, 1.064, 20.966], [1.698, 5.429, 20.954]]}, "structure_relaxed_in_r2scan": {"lattice_angstrom": [[5.035, 0.0, 0.0], [0.0, 8.722, 0.0], [-1.3, 0.418, 34.726]], "species": ["Ir", "Ir", "Ir", "Ir", "Ir", "Ir", "Si", "Si", "Si", "Si", "Si", "C", "C", "C", "C", "C", "C", "C", "C", "C", "C", "C", "C", "C", "C", "C", "C", "C", "C", "C", "C", "C", "C", "C", "C", "C", "C", "C", "C", "C", "C", "C", "C", "C", "C", "C", "C", "C", "C", "C", "C", "C", "C", "C", "C", "C", "C", "C", "C", "C", "C", "C", "C", "C", "C", "C", "C", "C", "C", "C", "C", "C", "C", "C", "C", "C", "C", "C", "C", "C", "C", "C", "C", "C", "C", "C", "C", "C", "C", "C", "C", "C", "C", "C", "C", "C", "C", "C", "C", "C", "C", "C", "C", "C", "C", "C", "C", "C", "C", "C", "C", "C", "C", "C", "C", "C", "C", "C", "C", "C", "C", "C", "C", "C", "C", "C", "C", "C", "C", "C", "C", "C", "C", "C", "C", "C", "C", "C", "C", "C", "C", "C", "C", "C", "C", "C", "C", "C", "C", "C", "C", "C", "C", "C", "C", "Si", "Si", "Ir", "Ir", "Ir", "Ir", "Ir", "Ir", "Ir", "Ir", "Si", "Si", "Si", "Si", "Ir", "Ir", "Ir", "Ir", "Ir", "Ir", "Ir", "Ir", "Si", "Si", "Si", "Si", "Ir", "Ir", "Ir", "Ir", "Ir", "Ir", "Ir", "Ir", "Si", "Si", "Si", "Si", "Ir", "Ir"], "cartesian_positions_angstrom": [[3.731, 7.449, -12.76], [3.395, 2.694, -12.605], [1.245, 6.39, -12.056], [3.628, 5.188, -10.868], [3.652, 0.638, -10.758], [0.17, 2.868, -10.673], [1.17, 4.884, -10.35], [4.956, 7.368, -10.384], [2.643, 2.917, -10.352], [1.223, 0.835, -10.336], [2.567, 7.332, -10.346], [0.023, 2.907, -8.502], [3.765, 5.102, -8.508], [3.757, 0.729, -8.498], [1.254, 5.094, -8.463], [-0.003, 7.265, -8.454], [2.547, 2.914, -8.455], [2.497, 7.266, -8.442], [1.251, 0.719, -8.437], [3.797, 3.647, -8.002], [-0.008, 1.452, -8.0], [2.51, 5.814, -7.981], [5.026, 5.812, -7.99], [1.27, 3.627, -7.977], [3.768, 8.003, -7.977], [2.516, 1.458, -7.97], [1.249, 7.994, -7.943], [3.791, 3.644, -6.425], [2.521, 5.814, -6.42], [1.263, 3.636, -6.427], [5.028, 1.454, -6.428], [5.029, 5.813, -6.427], [1.254, 7.992, -6.408], [3.771, 7.996, -6.42], [2.52, 1.454, -6.416], [2.522, 4.363, -5.914], [0.008, 4.364, -5.91], [1.256, 2.184, -5.919], [3.777, 6.54, -5.909], [2.515, 8.723, -5.906], [5.03, 8.722, -5.91], [3.78, 2.185, -5.917], [1.255, 6.538, -5.909], [2.518, 0.002, -4.366], [0.0, 4.358, -4.366], [1.261, 2.177, -4.372], [3.777, 2.184, -4.37], [2.523, 4.362, -4.368], [5.032, 0.002, -4.367], [3.775, 6.544, -4.365], [1.259, 6.537, -4.365], [3.78, 5.09, -3.854], [1.259, 5.084, -3.856], [0.0, 7.268, -3.855], [3.776, 0.73, -3.854], [2.516, 7.27, -3.853], [1.257, 0.725, -3.854], [0.003, 2.904, -3.855], [2.518, 2.909, -3.856], [3.777, 5.088, -2.313], [1.259, 5.088, -2.313], [0.0, 7.268, -2.313], [3.777, 0.727, -2.313], [2.518, 7.268, -2.313], [1.259, 0.727, -2.313], [0.0, 2.907, -2.313], [2.518, 2.907, -2.313], [0.0, 5.814, -1.799], [2.518, 5.814, -1.799], [1.259, 7.995, -1.799], [0.0, 1.454, -1.799], [3.777, 7.995, -1.799], [2.518, 1.454, -1.799], [1.259, 3.634, -1.799], [3.777, 3.634, -1.799], [0.0, 5.814, -0.257], [2.518, 5.814, -0.257], [1.259, 7.995, -0.257], [0.0, 1.454, -0.257], [3.777, 7.995, -0.257], [2.518, 1.454, -0.257], [1.259, 3.634, -0.257], [3.777, 3.634, -0.257], [1.259, 6.541, 0.257], [3.777, 6.541, 0.257], [2.518, 8.722, 0.257], [1.259, 2.18, 0.257], [0.0, 0.0, 0.257], [3.777, 2.18, 0.257], [2.518, 4.361, 0.257], [0.0, 4.361, 0.257], [1.259, 6.541, 1.799], [3.777, 6.541, 1.799], [2.518, 8.722, 1.799], [1.259, 2.18, 1.799], [0.0, 0.0, 1.799], [3.777, 2.18, 1.799], [2.518, 4.361, 1.799], [0.0, 4.361, 1.799], [2.518, 7.268, 2.313], [0.0, 7.268, 2.313], [3.777, 0.727, 2.313], [2.518, 2.907, 2.313], [1.259, 0.727, 2.313], [0.0, 2.907, 2.313], [3.777, 5.088, 2.313], [1.259, 5.088, 2.313], [2.518, 7.271, 3.856], [0.001, 7.267, 3.854], [3.776, 0.727, 3.855], [2.517, 2.907, 3.854], [1.259, 0.73, 3.855], [-0.0, 2.903, 3.856], [3.775, 5.085, 3.855], [1.262, 5.088, 3.854], [3.78, 7.996, 4.368], [1.258, 7.997, 4.365], [2.518, 1.454, 4.369], [3.776, 3.632, 4.369], [5.036, 5.812, 4.363], [1.257, 3.633, 4.365], [2.52, 5.817, 4.37], [-0.002, 1.451, 4.374], [3.78, 7.995, 5.914], [1.263, 7.99, 5.908], [1.259, 3.631, 5.908], [2.518, 1.454, 5.912], [3.772, 3.636, 5.914], [5.035, 5.814, 5.907], [5.038, 1.451, 5.922], [2.517, 5.818, 5.918], [2.517, 8.719, 6.418], [3.784, 6.545, 6.422], [1.254, 6.54, 6.427], [0.011, -0.007, 6.425], [3.773, 2.186, 6.42], [0.003, 4.358, 6.416], [1.262, 2.181, 6.428], [2.508, 4.361, 6.424], [2.524, 8.719, 7.974], [3.77, 2.181, 7.979], [3.782, 6.541, 7.982], [-0.007, 4.358, 7.972], [0.012, 8.718, 7.996], [2.504, 4.358, 7.995], [1.252, 6.541, 7.996], [1.267, 2.18, 7.997], [3.786, 0.724, 8.439], [3.766, 5.084, 8.438], [-0.01, 2.903, 8.455], [2.526, 7.264, 8.457], [1.274, 0.717, 8.485], [1.243, 5.078, 8.484], [5.031, 7.275, 8.493], [2.522, 2.915, 8.493], [3.696, 5.126, 10.321], [3.86, 0.765, 10.323], [0.082, 2.813, 10.494], [2.439, 7.177, 10.496], [1.431, 0.796, 10.651], [1.091, 5.156, 10.646], [4.927, 7.336, 10.807], [2.626, 2.978, 10.801], [4.247, 4.251, 12.618], [3.316, 8.626, 12.617], [0.947, 8.361, 12.738], [1.592, 4.007, 12.738], [3.517, 6.393, 13.734], [4.051, 2.029, 13.735], [0.894, 6.184, 13.756], [1.621, 1.834, 13.769], [2.652, 4.289, 14.828], [4.919, -0.087, 14.819], [0.131, 3.652, 15.236], [2.397, 7.988, 15.238], [4.228, 6.107, 16.15], [3.337, 1.729, 16.098], [1.532, 5.886, 16.241], [0.988, 1.53, 16.247], [3.469, 8.236, 17.401], [4.06, 3.814, 17.357], [0.786, 8.029, 17.48], [1.728, 3.613, 17.48], [2.604, 6.099, 18.401], [4.903, 1.711, 18.396], [0.097, 5.447, 18.735], [2.42, 1.115, 18.865], [4.179, 7.881, 19.77], [3.453, 3.521, 19.778], [1.488, 7.791, 19.831], [0.944, 3.329, 19.879], [3.36, 1.254, 21.276], [3.966, 5.688, 20.84], [0.655, 1.15, 21.015], [1.664, 5.422, 20.966]]}}], "notes_on_the_results": {"notes": ["at hole barriers under 0.59 eV the Fermi level is inside r²SCAN's own valence band, whose holes may hold the barrier up", "the search could add or remove atoms at the chemical potentials given, as if from a reservoir, and the interface energy includes what that gained; had the two crystals been their only source, with pure elements left over, the same cells would give 3.66 J/m², or less if those elements reacted in turn"]}, "run_times": ["structure search with the learned potential PET-MAD, 2 runs (192 to 195 atoms): 779 to 822 s each on 16 vCPUs (Intel Xeon).", "r²SCAN relaxation in our DFT code, 2 runs (192 to 195 atoms): 325 to 920 s each on 16 vCPUs (AMD EPYC, Intel Xeon).", "r²SCAN single point in our DFT code (192 atoms): 942 s on 16 vCPUs (AMD EPYC).", "r²SCAN single point in our DFT code (195 atoms): 235 s on 16 vCPUs (AMD EPYC)."]}